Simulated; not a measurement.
{"formula": "Nb3SeBr3Cl4", "space_group": "P3m1", "property": "relaxed structure and formation energy", "method": {"name": "r²SCAN+rVV10", "program": "dft", "known_error": "On layered crystals in our tests, it missed measured formation enthalpies by 0.08 eV per atom and volumes by 1.9% on average. Its competing phases and elements may have used any of our builds. Put on one zero, their energies agreed within 0.13 meV per atom in nine of ten, but about one magnetic run in fifty ended in another state."}, "notes": ["A learned potential took the relaxation's first steps, and DFT finished it. No distortion of lower symmetry was looked for, except any that an order of spins or orbitals brings, so the crystal may be unstable against one.", "The hull is built from a list of measured and predicted phases of these elements, in the same method. Most of those were relaxed by a learned potential and then loosely by DFT, which in a few left the potential's cell as it was.", "In our tests the cohesive energies of 22 transition metals missed by 0.4 eV per atom on average, and a compound carries its elements' errors in proportion.", "A label such as Cl1 counts that element's sites, in the structure's order.", "The formation energy is relative to bcc Nb, trigonal Se, solid Br₂ and Cl₂ molecules.", "Our list of phases has no other structure of this formula, so none was compared."], "caution": "Some of these results are doubtful; see the notes after them.", "structure": {"cell": {"a": 6.987, "c": 6.278}, "sites": [["Nb", "3d", 0.1367, 0.8633, 0], ["Se", "1a", 0, 0, 0.3], ["Br", "3d", 0.5022, 0.4978, 0.2331], ["Cl", "1b", "1/3", "2/3", 0.7935], ["Cl", "3d", 0.8334, 0.1666, 0.7525]], "relaxed_in": "r²SCAN+rVV10", "before_relaxation": {"source": "a calculated one from the Open Quantum Materials Database", "space_group": "P3m1", "cell": {"a": 7.058, "c": 6.616}, "sites": [["Nb", "3d", 0.1368, 0.8632, 0], ["Se", "1a", 0, 0, 0.2872], ["Br", "3d", 0.502, 0.498, 0.221], ["Cl", "1b", "1/3", "2/3", 0.8048], ["Cl", "3d", 0.8359, 0.1641, 0.7607]]}}, "values": {"formation_energy_eV_per_atom": -1.418, "energy_above_hull_meV_per_atom": 3, "cohesive_energy_eV_per_atom": 4.39, "band_gap_eV": 0.99, "gap_is_direct": true, "least_direct_gap_eV": 0.99, "density_g_per_cm3": 4.62, "volume_Å3_per_atom": 24.13, "magnetic_order": "none", "dimensions_of_bonding": 2, "is_polar": true, "nearest_neighbours_Å": {"Nb–Cl": 2.42, "Nb–Se": 2.51, "Nb–Br": 2.67}, "neighbours": {"Nb": "3 Cl (2 at 2.42 and 1 at 2.71 Å), 1 Se at 2.51 Å, 2 Br at 2.67 Å and 2 Nb at 2.86 Å [NbCl₃SeBr₂ octahedron, uneven bonds, angles 79 to 108°]", "Se": "3 Nb at 2.51 Å", "Br": "2 Nb at 2.67 Å (101° apart)", "Cl1": "3 Nb at 2.71 Å", "Cl2": "2 Nb at 2.42 Å (72° apart)"}, "lowest_mixture_of_other_formulas": [{"formula": "Nb3SeCl7", "space_group": "P-3m1", "share_of_atoms": 0.571, "formation_energy_eV_per_atom": -1.62, "structure_is_by_analogy": true}, {"formula": "Nb3SeBr7", "space_group": "P3m1", "share_of_atoms": 0.429, "formation_energy_eV_per_atom": -1.156, "structure_is_by_analogy": true}], "energy_above_that_mixture_meV_per_atom": 3}, "notes_on_the_results": {"notes": ["Through its 1 Se, 2 Br and 3 Cl, Nb shares edges with 4 Nb.", "The strongest bonds, judged by their lengths, form layers, and the shortest contact between those is Se–Cl at 3.48 Å.", "No lower state came from starting with parallel or opposed spins.", "The band gap is direct, at M.", "At its size, the gap in r²SCAN+rVV10 is typically 20 to 40% too narrow, by our tests, and can be under half the real one."]}, "run_times": {"relaxation_and_ground_state": ["The learned potential PET-MAD, first guess at the structure, which DFT may not use (11 atoms): 17 s on 4 vCPUs (AMD EPYC).", "r²SCAN+rVV10 single point, 4 runs (11 atoms): from 4 s (48 k-points, light settings) to 24 s (6×6×6 k-mesh) on 4 vCPUs, summing to 59 s.", "r²SCAN+rVV10 relaxation, 2 runs (11 atoms): 6 s (162 k-points, 2 steps) and 10 s (80 k-points, 7 steps) on 16 vCPUs (AMD EPYC).", "r²SCAN+rVV10 single point with band energies, 2 runs (11 atoms, 48 k-points): 6 s (bands at 56 k-points) and 18 s (bands at 60 k-points) on 16 vCPUs.", "r²SCAN+rVV10 single point with band energies (11 atoms, 48 k-points, bands at 19 k-points): 30 s on 4 vCPUs (Intel Xeon).", "Together these used 18 vCPU-minutes."]}}